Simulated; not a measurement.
{"material": "Hf0.5Zr0.5O2 with Ge on 6.25% of the cation sites and Ce on 6.25% of the cation sites, stress-free", "wanted": "its permittivity, stiffness and piezoelectric constants", "series": ["Hf0.5Zr0.5O2 with n Ge on cation sites and n Ce on cation sites, in a cell of 32 formula units, stress-free: the number n changes", "Fluorite oxides with 2 Ge on cation sites and 2 Ce on cation sites, in a cell of 32 formula units, stress-free: the host changes", "Hf0.5Zr0.5O2 with 2 Ge on cation sites and 2 X on cation sites, in a cell of 32 formula units, stress-free: the element X changes"], "method": "Plane-wave PAW DFT in our DFT code, at 0 K, in a neutral periodic cell of 32 formula units, Hf14Zr14Ge2Ce2O64, with a smooth cutoff centred at 570 eV (510 in HSE06). Structures were searched with the learned potential PET-MAD, and relaxed on the forces of r²SCAN+rVV10. The cations are in one fixed quasi-random arrangement. The search for the tetragonal phase leans against forms in which Hf and Zr lose their eighth bond, so such a form can lie lower. The cell's edges are relaxed and its angles held, but for the monoclinic one. Values in r²SCAN, PBEsol, LDA and HSE06 are each relaxed again in that functional, on its own lattice. Gaps are between the last filled and the first empty level on four k-points that include Γ, after a search for lower electronic states. Optical permittivities and Born charges are by perturbation theory, on k-points that our DFT code refines. The ions' harmonic response, the stiffness and the Berry phases are by finite differences on the k-point (¼, ¼, ¼), and in HSE06 on those four points.", "definitions": "Permittivities are relative and at fixed strain, stiffnesses are at fixed field, and piezoelectric constants are the proper ones. All are those of one domain, with no part from moving walls, hopping defects or a change of phase. Axes 1, 2 and 3 are x, y and z, which lie along or near each cell's a, b and c. In the polar phase a is the long axis, and c points along the polarisation as counted from the fluorite structure. The tetragonal phase has a cell like the fluorite's, and its fourfold axis is that of its largest shift, which is usually a. d33f is along c, with the plane across it clamped. A mean is a third of the trace. The effective polar frequency is that at which one vibration with all the Born charges' strength would give the ions' part of the permittivity. The shifts are means along axis 3, for a field or a strain along it, and linearity is tested only there. Coordinations are Hoppe's effective ones.", "known_errors": ["Mean errors of r²SCAN+rVV10 against measurements at room temperature, with marks that were set beforehand: monoclinic and polar fluorites' static permittivity, 17% on 4 values (mark 25%); bulk yttria-stabilised zirconia's static permittivity, 21% on 4 values (mark 20%) and 44% on 1 change with doping, which misses; doped tetragonal and cubic films' static permittivity, 41% on 6 values (mark 25%), which misses; yttria-stabilised zirconia's optical permittivity, 9% on 1 value (mark 10%).", "For HfO2 and its alloys alone, the sizes were off by these amounts: static permittivity −31 to +145% (8 values).", "For ZrO2 and its alloys alone, the sizes were off by these amounts: static permittivity −11 to +27% (6 values); optical permittivity +9% (1 value).", "Laboratories differ by up to about half on these permittivities. Stiffnesses, piezoelectric constants, strained films and uncompensated vacancies weren't checked against measurements.", "Against denser k-meshes, in one or two doped cells, the semilocal permittivities, stiffnesses and e33 moved by 0.2% at most, and the shears' e by under 2%, but the one k-point splits tetragonal HfO2's two equal principal values by up to 6%.", "In 16 polar cells VASP, along our DFT code's patterns of shifts, differed on average by 2.9% in the ions' part of ε33, 3.7% in e33 and 0.6% in C33.", "In 3 doped hafnias, the standard deviation between two or three quasi-random arrangements was 0 to 2% in the monoclinic phase's mean static permittivity, 1 to 5% in the polar one's, 18 to 39% in the tetragonal one's and 7 to 43% in e33.", "In 5 doped zirconias, the standard deviation between two or three quasi-random arrangements was 0 to 1% in the monoclinic phase's mean static permittivity, 1 to 10% in the polar one's, 2 to 7% in the tetragonal one's and 3 to 32% in e33."], "doubts": ["Some of these results are doubtful; see the notes after them."], "phases": {"polar orthorhombic (Pca2₁)": {"mean_static_permittivity": {"r²SCAN+rVV10": 25.9, "r²SCAN": 27.1, "PBEsol": 27.1, "LDA": 25.5, "HSE06": 26.4}, "static_permittivity_11_22_33": {"r²SCAN+rVV10": [20.7, 27.7, 29.1], "r²SCAN": [21.2, 29.8, 30.3], "PBEsol": [22.0, 29.3, 30.0], "LDA": [20.8, 27.1, 28.7], "HSE06": [20.6, 29.2, 29.4]}, "mean_optical_permittivity": {"r²SCAN+rVV10": 4.99, "r²SCAN": 4.96, "PBEsol": 5.46, "LDA": 5.46, "HSE06": 4.57}, "e33_C_per_m2": {"r²SCAN+rVV10": -1.94, "r²SCAN": -1.79, "PBEsol": -1.8, "LDA": -2.05, "HSE06": -1.76}, "e31_C_per_m2": {"r²SCAN+rVV10": -2.0, "r²SCAN": -2.26, "PBEsol": -1.86, "LDA": -1.42, "HSE06": -2.42}, "e32_C_per_m2": {"r²SCAN+rVV10": -1.84, "r²SCAN": -1.75, "PBEsol": -1.75, "LDA": -1.75, "HSE06": -1.71}, "e15_C_per_m2": {"r²SCAN+rVV10": -0.33, "r²SCAN": -0.47, "PBEsol": -0.31, "LDA": -0.16, "HSE06": -0.59}, "e24_C_per_m2": {"r²SCAN+rVV10": 0.98, "r²SCAN": 1.05, "PBEsol": 0.98, "LDA": 0.98, "HSE06": 0.97}, "d33_pm_per_V": {"r²SCAN+rVV10": -3.2, "r²SCAN": -2.7, "PBEsol": -3.0, "LDA": -4.1, "HSE06": -2.7}, "d31_pm_per_V": {"r²SCAN+rVV10": -4.7, "r²SCAN": -6.9, "PBEsol": -4.3, "LDA": -1.5, "HSE06": -8.4}, "d32_pm_per_V": {"r²SCAN+rVV10": -2.7, "r²SCAN": -2.3, "PBEsol": -2.6, "LDA": -2.7, "HSE06": -1.8}, "d15_pm_per_V": {"r²SCAN+rVV10": -5.2, "r²SCAN": -9.2, "PBEsol": -5.0, "LDA": -2.1, "HSE06": -14.4}, "d24_pm_per_V": {"r²SCAN+rVV10": 13.7, "r²SCAN": 16.0, "PBEsol": 14.2, "LDA": 13.2, "HSE06": 14.5}, "d33f_pm_per_V": {"r²SCAN+rVV10": -5.19, "r²SCAN": -4.85, "PBEsol": -4.96, "LDA": -5.44, "HSE06": -4.73}, "C11_C22_C33_GPa": {"r²SCAN+rVV10": [304, 375, 378], "r²SCAN": [272, 371, 378], "PBEsol": [298, 362, 366], "LDA": [344, 383, 379], "HSE06": [253, 379, 385]}, "C23_C13_C12_GPa": {"r²SCAN+rVV10": [134, 103, 119], "r²SCAN": [134, 91, 107], "PBEsol": [132, 104, 120], "LDA": [140, 124, 142], "HSE06": [135, 80, 101]}, "C44_C55_C66_GPa": {"r²SCAN+rVV10": [77, 62, 100], "r²SCAN": [73, 50, 90], "PBEsol": [72, 59, 97], "LDA": [78, 71, 109], "HSE06": [74, 40, 88]}, "Hill_bulk_and_shear_moduli_GPa": {"r²SCAN+rVV10": [193, 91], "r²SCAN": [181, 83], "PBEsol": [190, 87], "LDA": [212, 96], "HSE06": [175, 80]}, "gap_eV": {"r²SCAN+rVV10": 2.37, "r²SCAN": 2.34, "PBEsol": 2.08, "LDA": 2.13, "HSE06": 4.13}, "lattice_constants_A": {"r²SCAN+rVV10": [5.289, 5.054, 5.074], "r²SCAN": [5.313, 5.066, 5.087], "PBEsol": [5.277, 5.05, 5.068], "LDA": [5.223, 5.013, 5.028], "HSE06": [5.31, 5.057, 5.079]}, "what_explains_them_in_r²SCAN+rVV10": {"volume_per_cation_site_A3": 33.91, "density_g_per_cm3": 7.997, "by_element": {"Ge": {"coordination": 5.6, "bond_A": 1.93, "bader_charge_e": 2.5, "mean_born_charge_e": 4.4, "shift_against_O_pm_per_MV_per_cm": 0.59, "shift_against_O_pm_per_percent_of_strain": -0.4}, "Hf": {"coordination": 6.6, "bond_A": 2.124, "bader_charge_e": 2.73, "mean_born_charge_e": 5.27, "shift_against_O_pm_per_MV_per_cm": 1.02, "shift_against_O_pm_per_percent_of_strain": -1.24}, "Zr": {"coordination": 6.5, "bond_A": 2.137, "bader_charge_e": 2.69, "mean_born_charge_e": 5.34, "shift_against_O_pm_per_MV_per_cm": 1.08, "shift_against_O_pm_per_percent_of_strain": -1.47}, "Ce": {"coordination": 6.5, "bond_A": 2.251, "bader_charge_e": 2.42, "mean_born_charge_e": 5.55, "shift_against_O_pm_per_MV_per_cm": 1.33, "shift_against_O_pm_per_percent_of_strain": -2.02}, "O": {"coordination": 3.2, "bond_A": 2.117, "bader_charge_e": -1.34, "mean_born_charge_e": -2.63}}, "largest_shear_stress_that_the_held_shape_leaves_GPa": 1.3, "anions'_mean_polar_shift_A": 0.234, "effective_polar_frequency_per_cm": 286, "ions'_part_of_the_permittivity_33": {"linear": 24.2, "between fields of ±1 MV/cm": 24.2}, "with_the_ions_clamped": {"e33_C_per_m2": 0.57, "C33_GPa": 437}, "ions'_part_of_e33_C_per_m2": {"linear": -2.51, "between strains of ±0.5%": -2.51}}}, "tetragonal (P4₂/nmc)": {"mean_static_permittivity": {"r²SCAN+rVV10": 32.4, "r²SCAN": 54.3, "PBEsol": 34.3, "LDA": 31.7, "HSE06": 32.4}, "static_permittivity's_principal_values": {"r²SCAN+rVV10": [27.6, 31.5, 38.0], "r²SCAN": [20.3, 67.2, 75.3], "PBEsol": [30.9, 31.7, 40.2], "LDA": [28.4, 30.3, 36.4], "HSE06": [29.9, 30.2, 37.1]}, "mean_optical_permittivity": {"r²SCAN+rVV10": 5.06, "r²SCAN": 4.98, "PBEsol": 5.53, "LDA": 5.52, "HSE06": 4.65}, "Hill_bulk_and_shear_moduli_GPa": {"r²SCAN+rVV10": [225, 59]}, "gap_eV": {"r²SCAN+rVV10": 2.56, "r²SCAN": 2.36, "PBEsol": 2.27, "LDA": 2.36, "HSE06": 4.18}, "lattice_constants_A": {"r²SCAN+rVV10": [5.115, 5.133, 5.083], "r²SCAN": [5.098, 5.253, 5.086], "PBEsol": [5.114, 5.111, 5.079], "LDA": [5.065, 5.072, 5.04], "HSE06": [5.124, 5.121, 5.086]}, "share_of_Hf_and_Zr_with_eight_bonds_of_those_that_vacancies_allow": {"r²SCAN+rVV10": 1.0, "r²SCAN": 0.71, "PBEsol": 1.0, "LDA": 1.0, "HSE06": 1.0}, "what_explains_them_in_r²SCAN+rVV10": {"volume_per_cation_site_A3": 33.36, "density_g_per_cm3": 8.128, "by_element": {"Ge": {"coordination": 4.0, "bond_A": 1.79, "bader_charge_e": 2.48, "mean_born_charge_e": 3.81, "shift_against_O_pm_per_MV_per_cm": 0.54}, "Hf": {"coordination": 6.7, "bond_A": 2.142, "bader_charge_e": 2.74, "mean_born_charge_e": 5.34, "shift_against_O_pm_per_MV_per_cm": 1.42}, "Zr": {"coordination": 6.9, "bond_A": 2.161, "bader_charge_e": 2.7, "mean_born_charge_e": 5.42, "shift_against_O_pm_per_MV_per_cm": 1.28}, "Ce": {"coordination": 7.8, "bond_A": 2.304, "bader_charge_e": 2.43, "mean_born_charge_e": 5.4, "shift_against_O_pm_per_MV_per_cm": 0.93}, "O": {"coordination": 3.2, "bond_A": 2.112, "bader_charge_e": -1.34, "mean_born_charge_e": -2.64}}, "largest_shear_stress_that_the_held_shape_leaves_GPa": 0.2, "anions'_mean_tetragonal_shift_along_a_b_c_A": [0.17, 0.19, 0.12], "effective_polar_frequency_per_cm": 249, "ions'_part_of_the_permittivity_33": {"linear": 32.9, "between fields of ±1 MV/cm": 32.9}}}, "monoclinic (P2₁/c)": {"mean_static_permittivity": {"r²SCAN+rVV10": 19.9, "r²SCAN": 20.1, "PBEsol": 20.7, "LDA": 19.5, "HSE06": 19.2}, "static_permittivity's_principal_values": {"r²SCAN+rVV10": [17.0, 20.0, 22.8], "r²SCAN": [17.2, 20.3, 23.0], "PBEsol": [17.8, 20.7, 23.5], "LDA": [16.7, 19.7, 22.2], "HSE06": [16.5, 19.3, 21.8]}, "mean_optical_permittivity": {"r²SCAN+rVV10": 4.81, "r²SCAN": 4.78, "PBEsol": 5.25, "LDA": 5.25, "HSE06": 4.42}, "Hill_bulk_and_shear_moduli_GPa": {"r²SCAN+rVV10": [195, 83]}, "gap_eV": {"r²SCAN+rVV10": 2.6, "r²SCAN": 2.56, "PBEsol": 2.28, "LDA": 2.32, "HSE06": 4.35}, "lattice_constants_A": {"r²SCAN+rVV10": [5.377, 5.132, 5.132], "r²SCAN": [5.393, 5.147, 5.149], "PBEsol": [5.354, 5.126, 5.151], "LDA": [5.301, 5.083, 5.117], "HSE06": [5.381, 5.144, 5.142]}, "what_explains_them_in_r²SCAN+rVV10": {"angles_deg": [90.0, 90.0, 98.4], "volume_per_cation_site_A3": 35.03, "density_g_per_cm3": 7.741, "by_element": {"Ge": {"coordination": 5.1, "bond_A": 1.904, "bader_charge_e": 2.5, "mean_born_charge_e": 4.36, "shift_against_O_pm_per_MV_per_cm": 0.74}, "Hf": {"coordination": 6.5, "bond_A": 2.124, "bader_charge_e": 2.72, "mean_born_charge_e": 5.19, "shift_against_O_pm_per_MV_per_cm": 0.58}, "Zr": {"coordination": 6.4, "bond_A": 2.126, "bader_charge_e": 2.68, "mean_born_charge_e": 5.28, "shift_against_O_pm_per_MV_per_cm": 0.61}, "Ce": {"coordination": 6.5, "bond_A": 2.24, "bader_charge_e": 2.41, "mean_born_charge_e": 5.49, "shift_against_O_pm_per_MV_per_cm": 0.57}, "O": {"coordination": 3.2, "bond_A": 2.114, "bader_charge_e": -1.34, "mean_born_charge_e": -2.6}}, "largest_shear_stress_that_the_held_shape_leaves_GPa": 1.6, "effective_polar_frequency_per_cm": 330, "ions'_part_of_the_permittivity_33": {"linear": 15.2, "between fields of ±1 MV/cm": 15.2}}}}, "changes": {"from": "Hf0.5Zr0.5O2, stress-free", "the polar phase's mean static permittivity": {"r²SCAN+rVV10": 3.0, "r²SCAN": 3.5, "PBEsol": 2.9, "LDA": 2.8, "HSE06": 3.7, "methods_agree_on_the_sign": "yes"}, "the polar phase's e33, in C/m²": {"r²SCAN+rVV10": -0.42, "r²SCAN": -0.42, "PBEsol": -0.36, "LDA": -0.44, "HSE06": -0.41, "methods_agree_on_the_sign": "yes"}, "the polar phase's d33 with its plane clamped, in pm/V": {"r²SCAN+rVV10": -1.31, "r²SCAN": -1.37, "PBEsol": -1.14, "LDA": -1.28, "HSE06": -1.41, "methods_agree_on_the_sign": "yes"}, "the tetragonal phase's mean static permittivity": {"r²SCAN+rVV10": -27.8, "r²SCAN": -23.0, "PBEsol": -29.1, "LDA": -14.5, "HSE06": -30.5, "methods_agree_on_the_sign": "yes"}, "the monoclinic phase's mean static permittivity": {"r²SCAN+rVV10": 1.4, "r²SCAN": 1.3, "PBEsol": 1.3, "LDA": 1.0, "HSE06": 1.1, "methods_agree_on_the_sign": "yes"}}, "r²SCAN+rVV10_structure_of_the_polar_phase": {"cell_A": [[10.578, 0.0, 0.0], [0.0, 10.109, 0.0], [0.0, 0.0, 10.148]], "fractional_positions": {"Ge": "0.9696 0.0046 0.9853; 0.4735 0.5057 0.4910", "Hf": "0.9845 0.9871 0.5060; 0.0214 0.7604 0.2480; 0.9931 0.4946 0.4923; 0.0190 0.2592 0.7494; 0.7344 0.7556 0.4949; 0.7419 0.2531 0.5010; 0.5117 0.7562 0.7529; 0.5167 0.7557 0.2509; 0.4835 0.4939 0.0025; 0.5174 0.2582 0.7476; 0.2689 0.9854 0.2534; 0.2380 0.7571 0.0039; 0.2318 0.7584 0.5065; 0.2353 0.2531 0.9964", "Zr": "0.0161 0.7649 0.7603; 0.9869 0.4883 0.0034; 0.0116 0.2482 0.2457; 0.7594 0.9914 0.7499; 0.7725 0.9914 0.2476; 0.7379 0.7572 0.0018; 0.7667 0.4941 0.2566; 0.7357 0.2611 0.0002; 0.4887 0.9933 0.0004; 0.4855 0.9843 0.5065; 0.2652 0.9946 0.7566; 0.2693 0.4953 0.7458; 0.2567 0.4921 0.2491; 0.2335 0.2500 0.4950", "Ce": "0.7646 0.4976 0.7428; 0.5089 0.2579 0.2564", "O": "0.8607 0.8667 0.8782; 0.8845 0.8503 0.6251; 0.8659 0.8512 0.3711; 0.9108 0.8746 0.1180; 0.9342 0.6024 0.8357; 0.8261 0.5913 0.5508; 0.9379 0.5889 0.3153; 0.8210 0.5946 0.0770; 0.8733 0.3491 0.8753; 0.9032 0.3570 0.6165; 0.8618 0.3543 0.3730; 0.8842 0.3555 0.1253; 0.9351 0.0898 0.8243; 0.8209 0.0880 0.5770; 0.9337 0.0884 0.3311; 0.8254 0.0914 0.0672; 0.6095 0.8941 0.8736; 0.6338 0.8774 0.6260; 0.6144 0.8909 0.3760; 0.6460 0.8885 0.1268; 0.6766 0.6683 0.8291; 0.5717 0.6323 0.5775; 0.6835 0.6619 0.3199; 0.5689 0.6570 0.0753; 0.6074 0.3873 0.8838; 0.6578 0.3580 0.6421; 0.6071 0.4054 0.4035; 0.6363 0.3983 0.1306; 0.6819 0.1549 0.8271; 0.5724 0.1447 0.5767; 0.6890 0.1557 0.3265; 0.5793 0.1526 0.0738; 0.3625 0.8576 0.8782; 0.3826 0.8535 0.6291; 0.3638 0.8466 0.3772; 0.3977 0.8618 0.1273; 0.4308 0.5941 0.8310; 0.3263 0.5945 0.5681; 0.4364 0.5879 0.3298; 0.3231 0.5985 0.0833; 0.3614 0.3539 0.8671; 0.4147 0.3794 0.6178; 0.3513 0.3672 0.3789; 0.3786 0.3621 0.1169; 0.4308 0.0937 0.8276; 0.3217 0.0952 0.5834; 0.4270 0.0831 0.3378; 0.3238 0.0972 0.0827; 0.1022 0.9010 0.8996; 0.1341 0.8935 0.6354; 0.1151 0.8911 0.3845; 0.1585 0.8687 0.1445; 0.1855 0.6654 0.8241; 0.0737 0.6527 0.5842; 0.1784 0.6510 0.3373; 0.0766 0.6473 0.0805; 0.1162 0.3971 0.8712; 0.1487 0.3865 0.6211; 0.1075 0.3841 0.3691; 0.1342 0.3787 0.1214; 0.1820 0.1603 0.8224; 0.0694 0.1516 0.5747; 0.1816 0.1525 0.3205; 0.0664 0.1354 0.0653"}}, "notes_on_the_results": {"doubts": ["The polar phase's softest strain has a modulus of 61 GPa in r²SCAN+rVV10, 49 GPa in r²SCAN, 58 GPa in PBEsol, 70 GPa in LDA and 39 GPa in HSE06, so the constants d that involve it are uncertain.", "In r²SCAN the tetragonal cell has distorted with the cell's own period, and only 71% of the Hf and Zr that could have eight bonds keep them. That can halve its permittivity. The other methods are in a less distorted form.", "The methods disagree widely on the tetragonal phase's mean static permittivity: from 31.7 to 54.3."]}, "run_times": ["one phase's search with PET-MAD, and its r²SCAN+rVV10 relaxations in our DFT code, 6 runs (96 atoms): 168 to 747 s each on 8 vCPUs (Intel Xeon).", "r²SCAN+rVV10 relaxations and responses to fields and strains, for 3 phases, in our DFT code (96 atoms): 5,837 s on 16 vCPUs (AMD EPYC 9755).", "the phases relaxed again in r²SCAN, in our DFT code, with steps from PET-MAD (96 atoms): 223 s on 8 vCPUs (AMD EPYC).", "r²SCAN relaxations and responses to fields and strains, for 3 phases, in our DFT code (96 atoms): 2,767 s on 16 vCPUs (Intel Xeon).", "the phases relaxed again in PBEsol, in our DFT code, with steps from PET-MAD (96 atoms): 451 s on 8 vCPUs (Intel Xeon).", "PBEsol relaxations and responses to fields and strains, for 3 phases, in our DFT code (96 atoms): 3,607 s on 16 vCPUs (Intel Xeon).", "the phases relaxed again in LDA, in our DFT code, with steps from PET-MAD (96 atoms): 245 s on 8 vCPUs (Intel Xeon).", "LDA relaxations and responses to fields and strains, for 3 phases, in our DFT code (96 atoms): 988 s on 16 vCPUs (AMD EPYC).", "HSE06 relaxations and responses to fields and strains, for 3 phases, in our DFT code (96 atoms): 523 s on one H100."]}